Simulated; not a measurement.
{"formula": "La2Pd4AuZn3", "space_group": "P-4m2", "property": "plasma frequency and Fermi velocity", "method": {"name": "r²SCAN", "program": "The DFT code and BoltzTraP2 26.3.1", "known_error": "In our tests on 28 metals, its plasma frequencies missed the measured ones by 13% in the median and were mostly too high, most of all in the magnets Fe and FeSn, at 1.7 and 2.6 times the measured."}, "notes": ["BoltzTraP2 interpolated the bands from 270 irreducible k-points. The sums over the Fermi surface are at 300 K, without spin–orbit coupling. The plasma frequency is Drude's, unscreened. All electrons are taken to have one mean free path λ, which isn't calculated. Correlations that make electrons heavier are left out."], "structure": {"cell": {"a": 4.197, "c": 11.13}, "sites": [["La", "2g", 0, 0.5, 0.2508], ["Pd", "1a", 0, 0, 0], ["Pd", "1b", 0.5, 0.5, 0], ["Pd", "2g", 0, 0.5, 0.6535], ["Au", "1c", 0.5, 0.5, 0.5], ["Zn", "1d", 0, 0, 0.5], ["Zn", "2g", 0, 0.5, 0.8762]], "relaxed_in": "r²SCAN", "starting_structure": "a calculated one from the Alexandria database"}, "values": {"plasma_frequency_eV": 4.19, "rms_fermi_velocity_1e5_m_per_s": 5.39, "resistivity_times_mean_free_path_1e-16_ohm_m2": 16.3, "lowest_plasma_frequency_eV": 4.16, "highest_plasma_frequency_eV": 4.2, "resistivity_times_mean_free_path_along_best_axis_1e-16_ohm_m2": 16.1, "resistivity_times_mean_free_path_along_worst_axis_1e-16_ohm_m2": 16.5}, "ground_state": {"method": "r²SCAN", "program": "dft", "energy_above_hull_meV_per_atom": 80, "magnetic_order": "none"}, "notes_on_the_results": {"notes": ["The plasma frequency is 4.20 eV in the ab plane and 4.16 along c, with a root mean square of 4.19. On their own k-mesh, these sums have 0.45 states per eV and atom at the Fermi level.", "The resistivity times λ is 16.5 × 10⁻¹⁶ Ω m² in the ab plane and 16.1 along c, with a harmonic mean of 16.3."]}, "run_times": {"this_property": ["r²SCAN single point with band energies (10 atoms, 256 k-points, bands at 50 k-points): 33 s on 4 vCPUs (Intel Xeon).", "r²SCAN single point with band energies, 4 runs (10 atoms, 256 k-points): from 16 s (bands at 105 k-points) to 44 s (bands at 320 k-points) on 16 vCPUs, summing to 2.0 min.", "BoltzTraP2, band interpolation and Boltzmann transport, 3 runs (10 atoms, 8 bands): from 6 s (105 irreducible k-points) to 7 s (270 irreducible k-points) on 4 vCPUs (AMD EPYC), summing to 20 s.", "Together these used 36 vCPU-minutes."]}}